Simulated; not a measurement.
{"formula": "CaS", "space_group": "Fm-3m", "property": "refractive index and optical absorption", "method": {"name": "r²SCAN by independent particles, moved to HSE06's gap, without excitons, local fields, phonons or spin–orbit coupling", "program": "dft", "known_error": "In our tests on 54 crystals with direct gaps over 1.2 eV, it missed the refractive index measured below the gap by 3% on average, while Abbe numbers were about a quarter too high, and absorption near the edge was often only half the measured."}, "notes": ["The onsets share the error of HSE06's gap. In our tests on 150 semiconductors to which it gave 1 to 4 eV, HSE06 missed the measured gap by 0.3 eV on average, and was up to about 1 eV too narrow in ionic ones.", "The remaining notes are on the crystal's structure and ground state.", "The gap in r²SCAN is typically 20 to 30% too narrow, by our tests."], "values": {"refractive_index_at_long_wavelengths": 2.12, "electronic_permittivity": 4.5, "refractive_index_at_589_nm": 2.2, "abbe_number": 20, "onset_of_direct_absorption_at_1_per_μm_eV": 4.32, "onset_above_band_gap_eV": 0.91, "onset_of_direct_absorption_at_10_per_μm_eV": 4.4, "direct_absorption_at_589_nm_per_μm": 0, "efficiency_of_an_ideal_solar_cell_0.5_μm_thick_by_direct_absorption_percent": 0.0}, "structure": {"cell": {"a": 5.696}, "sites": [["Ca", "4a", 0, 0, 0], ["S", "4b", 0.5, 0.5, 0.5]], "relaxed_in": "r²SCAN", "starting_structure": "a measured one from the Crystallography Open Database"}, "ground_state": {"method": "r²SCAN", "program": "dft", "energy_above_hull_meV_per_atom": 0, "magnetic_order": "none"}, "notes_on_the_results": {"notes": ["Every transition is moved up by 0.69 eV, which makes the least direct gap 4.32 eV, as in HSE06. The band gap in HSE06 is 3.41 eV, and without phonons nothing is absorbed between the two.", "The transition across r²SCAN's least direct gap, at X, is allowed: its Kane energy 2|p|²/m is 4.8 eV, as a mean over polarisations. That is summed over the 2 transitions within about 0.03 eV of the lowest.", "Up to 11 eV, the mean ε₂, smoothed, has a peak of 7.4 at 7.5 eV."]}, "run_times": {"this_property": ["HSE06 single point (2 atoms, 6×6×6 k-mesh): 2 s on 16 vCPUs (Intel Xeon).", "r²SCAN single point with independent-particle optics, 2 runs (2 atoms, 7×7×7 k-mesh): 2 s (15 empty bands) and 3 s (1 k-point for the optics, 11 empty bands) on 4 vCPUs.", "Together these used 52 vCPU-seconds."]}}